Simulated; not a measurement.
{"material": "amorphous SiO₂/largely crystalline HfO₂ with an oxide layer of 50% La and 50% Th", "family": "dipole layers between amorphous silica and largely crystalline hafnia", "design": {"dopant": "Th", "codopant": "La", "share": 50}, "added_cations_1e14_per_cm2": {"La": 3.63, "Th": 3.63}, "method": "Learned potentials made this structure. NEP89 quenched the two films, and PET-MAD relaxed them, and then, with every mass set to 25 u, melted the middle of the stack at 5000 K, held it at 3200 K for 4.5 ps, cooled it to 1400 K in 9 ps and then to 100 K, and relaxed it. r²SCAN at 500 eV (PAW, Γ point, dipole correction) then relaxed it for up to 12 steps, towards 0.12 eV/Å. Atoms tagged 0 stayed where the potentials put them, and those tagged 2 moved as one body. The undoped stacks' and crystalline oxides' values were calculated beforehand in the DFT code, with the same PAW files. A threshold shift is the vacuum step of a blank, which is the same stack with a layer of HfO₂, less this stack's.", "check_against_measurements": "This method missed its check: for six elements, differences between mean shifts were 0.32 V off, where 0.25 was allowed and predicting no change gives 0.44. That supports a large change's direction, and not its size. The other quantities are unchecked. No measured shift was compared for Th.", "limits": "There is no silicon channel, gate metal or fixed charge, and the layer was put at the interface by hand. The potentials have no explicit long-range electrostatics. PET-MAD's energies favour large dipoles more than r²SCAN's do, so it probably exaggerates differences between layers. The slab's free faces can set its gap. The melt's height is fixed by an assumed volume for each oxide, which the added thickness mostly repeats.", "note": "This is one small glass. Its step scatters from glass to glass by 0.6 to 1.2 V, depending on the layer, so only the mean of many is a prediction. A state's shares are as the DFT code divides it among the atoms, and another division would give other shares.", "zero_of_the_shifts": "The blank only adds HfO₂ to HfO₂, which should shift nothing, yet its vacuum step lies 0.26 ± 0.05 V from that of the stack with no layer, for an unknown cause. So the zero of these shifts is unsure by about that much, and those from the blank were mostly more negative than the measured ones.", "threshold_shift_of_all_cells_V": {"mean": -0.472, "standard_error": 0.069, "cells": 128, "mean_from_the_stack_with_no_layer": -0.207}, "r2SCAN": {"vacuum_step_hafnia_less_silica_eV": -1.342, "slab_gap_eV": 4.149, "highest_filled_state_shares": {"O": 0.94, "Si": 0.0, "Hf": 0.04, "Th": 0.01, "La": 0.01}, "lowest_empty_state_shares": {"O": 0.39, "Si": 0.0, "Hf": 0.53, "Th": 0.08, "La": 0.0}, "threshold_shift_V": -0.251, "largest_force_left_eV_per_angstrom": 0.099, "dopants": {"La": {"effective_coordination_number": 4.76, "oxygen_bond_angstrom": 2.366, "share_of_its_oxygens_on_Si": 0.71, "share_of_its_oxygens_on_Hf": 0.43}, "Th": {"effective_coordination_number": 6.09, "oxygen_bond_angstrom": 2.355, "share_of_its_oxygens_on_Si": 0.17, "share_of_its_oxygens_on_Hf": 0.87}}, "Si_O_Si_bridges": 38, "oxygens_on_one_Si": 20, "O_O_bonds": 0}, "structure_from_the_learned_potentials": {"cell_angstrom": [10.5, 10.5, 30.0], "elements": "O O O Si O Si O Si O O O Si Si O Si O Si O O Si O O O Si Si O O O Si Si O Si O Si O Si O Si O Si O O Si O Si O O O O Si O O O O O O O O O O Si O Si O Si O O O O O Si O O O O O Hf O Hf Hf Hf Hf O O O O Hf O O Hf O O Hf O O Hf O O Hf O O O Hf O O O O Hf O Hf Hf O O O Hf O Hf O Hf O Hf O O Hf O O O O O O O O O O Hf Hf O Hf O Hf O O Hf O O Th La O O La O O O O O O O O Th O O O La Th Th La", "tags": "0001011001011100000101101101110001101010100110110100101011000011010100011111211122112121222222122211211121212212221112121112222121121121221221121111111111111111111111", "positions_angstrom": [[5.747, 2.725, 7.804], [1.735, 3.892, 5.835], [0.318, 4.396, 7.981], [6.124, 3.222, 9.295], [6.294, 5.914, 7.664], [6.815, 3.915, 13.92], [1.15, 3.99, 10.571], [0.259, 4.372, 6.354], [9.318, 0.576, 5.573], [9.319, 5.669, 15.604], [5.131, 6.697, 5.568], [0.727, 9.084, 12.083], [0.362, 5.05, 9.502], [5.202, 0.78, 12.51], [8.843, 1.992, 6.234], [10.344, 5.91, 5.951], [7.461, 5.685, 8.766], [9.013, 8.357, 6.213], [1.593, 8.544, 7.937], [6.251, 7.725, 10.862], [6.5, 4.325, 5.613], [5.699, 8.924, 9.895], [9.893, 10.04, 12.402], [5.953, 2.95, 6.215], [1.607, 7.99, 9.454], [7.185, 8.197, 12.083], [3.918, 0.04, 8.8], [9.585, 5.481, 10.326], [8.234, 6.836, 15.927], [4.279, 8.968, 9.131], [9.634, 3.344, 5.744], [9.035, 6.769, 6.415], [1.346, 0.962, 8.606], [0.825, 3.351, 12.081], [7.831, 0.971, 12.196], [6.416, 5.857, 6.034], [0.599, 8.76, 10.442], [2.049, 9.017, 6.455], [6.388, 1.921, 10.247], [10.226, 0.905, 8.636], [7.139, 6.616, 10.054], [4.352, 7.884, 7.907], [3.193, 3.701, 6.563], [1.461, 6.337, 9.482], [1.724, 2.979, 16.424], [0.735, 9.336, 5.597], [3.095, 8.298, 10.047], [3.157, 2.613, 15.662], [9.304, 1.963, 7.802], [6.364, 1.676, 11.844], [8.743, 6.346, 7.988], [9.842, 10.011, 7.91], [2.245, 2.804, 12.61], [4.4, 3.028, 5.65], [0.483, 7.68, 12.781], [3.531, 5.275, 7.044], [4.959, 4.108, 9.942], [5.546, 3.851, 14.997], [7.236, 1.981, 5.898], [2.794, 10.474, 6.562], [9.833, 9.723, 6.31], [7.792, 6.409, 5.46], [9.382, 0.895, 11.677], [0.153, 4.466, 13.094], [3.943, 6.858, 6.67], [9.596, 0.876, 10.103], [7.516, 4.09, 9.083], [8.22, 7.869, 14.678], [2.828, 7.73, 5.857], [3.059, 2.506, 7.685], [2.815, 0.906, 7.915], [5.626, 9.129, 14.99], [9.498, 3.328, 20.957], [0.121, 8.26, 19.182], [9.555, 3.259, 18.372], [8.615, 0.53, 16.299], [0.509, 5.606, 24.11], [2.475, 2.833, 20.776], [8.685, 1.374, 18.041], [0.628, 9.834, 20.403], [2.26, 8.27, 23.005], [7.508, 5.607, 24.11], [7.153, 2.847, 17.638], [1.543, 4.536, 15.779], [7.51, 6.859, 22.526], [8.157, 3.212, 14.532], [9.258, 8.27, 23.008], [5.438, 0.133, 20.811], [7.507, 4.135, 22.722], [5.756, 3.019, 23.012], [0.508, 9.385, 22.722], [9.257, 4.459, 24.537], [7.51, 0.354, 24.116], [7.506, 1.608, 22.534], [6.718, 6.221, 16.034], [0.509, 0.354, 24.116], [5.763, 9.707, 24.537], [2.259, 4.457, 24.54], [9.97, 3.964, 14.933], [2.492, 0.036, 20.563], [7.511, 9.388, 22.719], [10.212, 2.176, 12.181], [8.418, 8.026, 19.261], [5.558, 1.021, 16.032], [5.754, 1.651, 24.488], [4.988, 6.973, 11.522], [2.257, 6.899, 24.478], [0.555, 2.966, 19.673], [5.758, 6.902, 24.48], [4.007, 5.606, 24.108], [4.54, 9.912, 16.539], [4.005, 4.133, 22.72], [9.256, 9.706, 24.54], [9.26, 1.649, 24.488], [5.236, 6.433, 17.38], [5.538, 3.263, 20.889], [3.495, 4.806, 15.188], [2.256, 1.647, 24.491], [0.558, 6.623, 20.389], [5.756, 4.461, 24.534], [3.953, 1.38, 20.295], [6.603, 8.398, 20.352], [9.2, 9.19, 21.023], [2.256, 3.016, 23.015], [0.508, 6.858, 22.525], [4.009, 6.859, 22.525], [2.261, 9.704, 24.535], [6.076, 5.408, 18.986], [9.261, 6.9, 24.482], [8.078, 10.01, 18.845], [7.186, 5.393, 13.388], [0.508, 1.606, 22.533], [10.493, 0.943, 19.367], [2.992, 10.201, 15.369], [9.256, 3.019, 23.014], [5.37, 2.787, 16.896], [4.005, 1.608, 22.533], [5.761, 8.27, 23.006], [9.104, 6.27, 20.123], [4.011, 0.354, 24.115], [4.013, 9.386, 22.721], [7.665, 1.722, 19.854], [7.406, 10.479, 20.74], [0.508, 4.134, 22.723], [3.741, 6.663, 18.981], [7.642, 4.003, 19.825], [9.031, 6.582, 12.335], [1.806, 2.899, 18.012], [4.027, 6.643, 15.729], [5.595, 7.135, 13.885], [1.386, 4.989, 19.784], [8.436, 7.478, 17.395], [4.454, 2.505, 18.682], [5.3, 8.383, 17.728], [0.398, 2.341, 15.734], [3.977, 10.435, 18.485], [2.001, 8.081, 20.891], [3.771, 5.338, 13.341], [3.853, 4.531, 19.665], [6.33, 3.109, 12.59], [2.009, 9.994, 12.459], [4.247, 4.572, 17.214], [3.52, 5.255, 11.107], [4.276, 8.686, 19.829], [3.209, 0.915, 13.63], [7.633, 10.198, 14.587]]}, "structure_after_r2SCAN": {"cell_angstrom": [10.5, 10.5, 30.0], "elements": "O O O Si O Si O Si O O O Si Si O Si O Si O O Si O O O Si Si O O O Si Si O Si O Si O Si O Si O Si O O Si O Si O O O O Si O O O O O O O O O O Si O Si O Si O O O O O Si O O O O O Hf O Hf Hf Hf Hf O O O O Hf O O Hf O O Hf O O Hf O O Hf O O O Hf O O O O Hf O Hf Hf O O O Hf O Hf O Hf O Hf O O Hf O O O O O O O O O O Hf Hf O Hf O Hf O O Hf O O Th La O O La O O O O O O O O Th O O O La Th Th La", "tags": "0001011001011100000101101101110001101010100110110100101011000011010100011111211122112121222222122211211121212212221112121112222121121121221221121111111111111111111111", "positions_angstrom": [[5.747, 2.725, 7.804], [1.735, 3.892, 5.835], [0.318, 4.396, 7.981], [6.135, 3.216, 9.293], [6.294, 5.914, 7.664], [7.006, 3.931, 13.804], [1.213, 3.989, 10.509], [0.259, 4.372, 6.354], [9.318, 0.576, 5.573], [9.549, 5.622, 15.525], [5.131, 6.697, 5.568], [0.846, 9.123, 12.068], [0.398, 5.055, 9.489], [5.356, 0.757, 12.473], [8.843, 1.992, 6.234], [10.344, 5.91, 5.951], [7.461, 5.685, 8.766], [9.013, 8.357, 6.213], [1.593, 8.544, 7.937], [6.319, 7.774, 10.828], [6.5, 4.325, 5.613], [5.74, 8.955, 9.853], [9.967, 10.032, 12.402], [5.953, 2.95, 6.215], [1.63, 7.997, 9.451], [7.279, 8.252, 12.029], [3.918, 0.04, 8.8], [9.622, 5.475, 10.309], [8.481, 6.81, 15.811], [4.302, 8.975, 9.126], [9.634, 3.344, 5.744], [9.035, 6.769, 6.415], [1.346, 0.962, 8.606], [0.962, 3.362, 12.029], [7.96, 1.029, 12.172], [6.416, 5.857, 6.034], [0.624, 8.779, 10.434], [2.049, 9.017, 6.455], [6.432, 1.896, 10.201], [10.226, 0.905, 8.636], [7.172, 6.642, 10.028], [4.352, 7.884, 7.907], [3.193, 3.701, 6.563], [1.481, 6.351, 9.463], [1.952, 2.909, 16.279], [0.735, 9.336, 5.597], [3.118, 8.303, 10.044], [3.374, 2.613, 15.475], [9.304, 1.963, 7.802], [6.479, 1.679, 11.798], [8.743, 6.346, 7.988], [9.842, 10.011, 7.91], [2.419, 2.887, 12.508], [4.4, 3.028, 5.65], [0.696, 7.711, 12.771], [3.531, 5.275, 7.044], [4.97, 4.099, 9.93], [5.772, 3.893, 14.908], [7.236, 1.981, 5.898], [2.794, 10.474, 6.562], [9.833, 9.723, 6.31], [7.792, 6.409, 5.46], [9.503, 0.91, 11.68], [0.29, 4.476, 13.034], [3.943, 6.858, 6.67], [9.63, 0.887, 10.105], [7.516, 4.09, 9.083], [8.5, 7.832, 14.554], [2.828, 7.73, 5.857], [3.059, 2.506, 7.685], [2.815, 0.906, 7.915], [5.906, 9.092, 14.928], [9.857, 3.252, 20.792], [0.452, 8.184, 19.017], [9.904, 3.195, 18.21], [8.854, 0.52, 16.142], [0.887, 5.523, 23.928], [2.829, 2.769, 20.613], [9.02, 1.301, 17.897], [0.983, 9.752, 20.236], [2.638, 8.188, 22.823], [7.886, 5.524, 23.928], [7.49, 2.806, 17.477], [1.73, 4.494, 15.744], [7.888, 6.776, 22.344], [8.344, 3.209, 14.398], [9.636, 8.187, 22.826], [5.795, 0.1, 20.622], [7.885, 4.052, 22.54], [6.133, 2.936, 22.83], [0.886, 9.302, 22.54], [9.635, 4.376, 24.355], [7.888, 0.272, 23.934], [7.884, 1.525, 22.352], [6.96, 6.219, 15.906], [0.886, 0.271, 23.934], [6.141, 9.624, 24.355], [2.636, 4.374, 24.357], [10.154, 3.912, 14.859], [2.836, -0.033, 20.426], [7.889, 9.305, 22.536], [10.402, 2.144, 12.174], [8.744, 7.96, 19.14], [5.761, 1.033, 15.898], [6.131, 1.568, 24.306], [5.048, 7.032, 11.484], [2.634, 6.816, 24.295], [0.902, 2.873, 19.514], [6.136, 6.819, 24.298], [4.385, 5.524, 23.926], [4.798, 9.898, 16.414], [4.383, 4.051, 22.538], [9.634, 9.623, 24.358], [9.638, 1.566, 24.306], [5.499, 6.414, 17.272], [5.948, 3.236, 20.727], [3.673, 4.821, 15.151], [2.634, 1.564, 24.308], [0.913, 6.542, 20.2], [6.134, 4.378, 24.352], [4.288, 1.311, 20.086], [6.914, 8.323, 20.264], [9.558, 9.125, 20.862], [2.634, 2.933, 22.832], [0.886, 6.775, 22.342], [4.386, 6.776, 22.342], [2.639, 9.622, 24.353], [6.399, 5.34, 18.819], [9.639, 6.817, 24.3], [8.416, 9.937, 18.707], [7.376, 5.402, 13.262], [0.886, 1.524, 22.35], [10.829, 0.858, 19.207], [3.241, 10.174, 15.269], [9.634, 2.936, 22.831], [5.702, 2.799, 16.765], [4.383, 1.525, 22.35], [6.139, 8.188, 22.823], [9.46, 6.2, 19.975], [4.388, 0.271, 23.933], [4.391, 9.304, 22.539], [8.01, 1.67, 19.684], [7.752, 10.441, 20.589], [0.886, 4.051, 22.54], [4.064, 6.625, 18.894], [8.001, 3.957, 19.659], [9.188, 6.66, 12.29], [2.104, 2.736, 17.848], [4.239, 6.653, 15.673], [5.747, 7.112, 13.811], [1.742, 4.914, 19.601], [8.704, 7.438, 17.276], [4.795, 2.512, 18.544], [5.575, 8.366, 17.626], [0.654, 2.262, 15.544], [4.287, 10.439, 18.364], [2.356, 8.01, 20.711], [3.938, 5.345, 13.308], [4.213, 4.507, 19.597], [6.442, 3.123, 12.51], [2.088, 10.094, 12.371], [4.501, 4.55, 17.108], [3.568, 5.293, 11.11], [4.604, 8.649, 19.713], [3.36, 0.973, 13.568], [7.867, 10.156, 14.439]]}, "run_times": ["melt and quench of 2 cells with the learned potential PET-MAD, 64 runs (166 atoms): 2,621 to 6,286 s each on 4 vCPUs (AMD EPYC, Intel Xeon).", "r²SCAN relaxation, 128 runs (166 atoms): 142 to 2,035 s each on 16 vCPUs (AMD EPYC, Intel Xeon).", "HSE06 single point, 4 runs (166 atoms): 445 to 639 s each on 16 vCPUs (AMD EPYC)."]}